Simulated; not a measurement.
{"formula": "WRh4Pt7", "space_group": "P-1", "property": "relaxed structure and formation energy", "method": {"name": "r²SCAN", "program": "dft", "known_error": "On alloys and other crystals with few anions or none in our tests, it missed measured formation enthalpies by 0.05 eV per atom and volumes by 1.5% on average. Its competing phases and elements may have used any of our builds. Put on one zero, their energies agreed within 0.13 meV per atom in nine of ten, but about one magnetic run in fifty ended in another state."}, "notes": ["A learned potential took the relaxation's first steps, and DFT finished it. No distortion of lower symmetry was looked for, except any that an order of spins or orbitals brings, so the crystal may be unstable against one.", "The values with spin–orbit coupling rest on a further run, with no atom moved. All the others leave it out.", "The hull is built from a list of measured and predicted phases of these elements, in the same method. Most of those were relaxed by a learned potential and then loosely by DFT, which in a few left the potential's cell as it was.", "In our tests the cohesive energies of 22 transition metals missed by 0.4 eV per atom on average, and a compound carries its elements' errors in proportion.", "The states at the Fermi level are averaged over about 0.1 eV.", "A label such as Rh1 counts that element's sites, in the structure's order.", "The formation energy is relative to bcc W, fcc Rh and fcc Pt.", "Our list of phases has no other structure of this formula, so none was compared."], "values": {"formation_energy_eV_per_atom": -0.13, "energy_above_hull_meV_per_atom": 54, "cohesive_energy_eV_per_atom": 5.92, "band_gap_eV": 0.0, "states_at_fermi_level_per_eV_per_atom": 1.23, "unenhanced_sommerfeld_coefficient_mJ_per_K2_per_mol_of_atoms": 2.9, "density_g_per_cm3": 18.39, "volume_Å3_per_atom": 14.76, "magnetic_order": "none", "formation_energy_with_spin_orbit_eV_per_atom": -0.126, "band_gap_with_spin_orbit_eV": 0.0, "states_at_fermi_level_with_spin_orbit_per_eV_per_atom": 1.21, "dimensions_of_bonding": 3, "is_polar": false, "nearest_neighbours_Å": {"Pt–Pt": 2.71, "Rh–Pt": 2.71, "W–Pt": 2.71}, "neighbours": {"W": "10 Pt at 2.71 to 2.75 Å and 2 Rh at 2.72 Å [cuboctahedron]", "Rh1": "9 Pt at 2.72 to 2.79 Å and 3 Rh (1 at 2.72, 1 at 2.73 and 1 at 2.78 Å) [cuboctahedron]", "Rh2": "8 Pt at 2.71 to 2.82 Å, 1 W at 2.72 Å and 3 Rh (1 at 2.73, 1 at 2.78 and 1 at 2.80 Å) [cuboctahedron]", "Pt1": "6 Pt (2 at 2.72, 2 at 2.76 and 2 at 2.77 Å), 4 Rh (2 at 2.73 and 2 at 2.79 Å) and 2 W at 2.75 Å [cuboctahedron]", "Pt2 and Pt3": "5 Pt at 2.71 to 2.83 Å, 6 Rh at 2.72 to 2.82 Å and 1 W at 2.71 to 2.73 Å [cuboctahedron]", "Pt4": "3 Rh (1 at 2.71 and 2 at 2.78 Å), 7 Pt at 2.72 to 2.78 Å and 2 W at 2.74 and 2.75 Å [cuboctahedron]"}, "lowest_mixture_of_other_formulas": [{"formula": "WRh2Pt6", "space_group": "P4_2/mnm", "share_of_atoms": 0.75, "formation_energy_eV_per_atom": -0.237, "structure_is_by_analogy": true}, {"formula": "Rh3Pt", "space_group": "I4/mmm", "share_of_atoms": 0.167, "formation_energy_eV_per_atom": -0.023, "structure_is_from": "the Materials Project"}, {"formula": "RhPt", "space_group": "I4_1/amd", "share_of_atoms": 0.083, "formation_energy_eV_per_atom": -0.029, "structure_is_from": "Alexandria"}], "energy_above_that_mixture_meV_per_atom": 54}, "structure": {"cell": {"a": 4.771, "b": 5.505, "c": 7.281, "alpha": 79.07, "beta": 70.94, "gamma": 90.04}, "sites": [["W", "1a", 0, 0, 0], ["Rh", "2i", 0.1687, 0.4136, 0.3383], ["Rh", "2i", 0.3319, 0.8338, 0.6725], ["Pt", "1c", 0, 0.5, 0], ["Pt", "2i", 0.1597, 0.9182, 0.3335], ["Pt", "2i", 0.3265, 0.3311, 0.672], ["Pt", "2i", 0.4992, 0.7527, 0]], "relaxed_in": "r²SCAN", "before_relaxation": {"source": "a calculated one from the Alexandria database", "space_group": "P-1", "cell": {"a": 4.815, "b": 5.551, "c": 7.344, "alpha": 79.07, "beta": 70.97, "gamma": 89.96}, "sites": [["W", "1a", 0, 0, 0], ["Rh", "2i", 0.1682, 0.4136, 0.3382], ["Rh", "2i", 0.3314, 0.8334, 0.6722], ["Pt", "1c", 0, 0.5, 0], ["Pt", "2i", 0.1604, 0.9184, 0.3331], ["Pt", "2i", 0.3266, 0.3311, 0.6719], ["Pt", "2i", 0.4995, 0.7526, 0.0003]]}}, "notes_on_the_results": {"notes": ["No lower state came from starting with parallel or opposed spins. The first, coarse run had moments, which died in the relaxation."]}, "run_times": {"relaxation_and_ground_state": ["The learned potential PET-MAD, first guess at the structure, which DFT may not use (12 atoms): 15 s on 4 vCPUs (AMD EPYC).", "r²SCAN single point (12 atoms, 48 k-points, spin-polarised): 47 s on 4 vCPUs (Intel Xeon).", "r²SCAN single point, 20 runs: from 12 s (12 atoms, 216 k-points, light settings) to 81 s (24 atoms, 120 k-points, spin-polarised, light settings) on 16 vCPUs, summing to 13 min.", "r²SCAN relaxation, 2 runs (12 atoms, 240 k-points, spin-polarised, 4 steps): 55 to 67 s each on 16 vCPUs (Intel Xeon).", "r²SCAN single point with band energies (12 atoms, 280 k-points, bands at 580 k-points): 45 s on 16 vCPUs (Intel Xeon).", "r²SCAN single point with density of states (12 atoms, 120 k-points, 960-point k-mesh for the density of states): 37 s on 16 vCPUs (Intel Xeon).", "r²SCAN+SOC single point with density of states (12 atoms, 120 k-points, 960-point k-mesh for the density of states): 81 s on 16 vCPUs (AMD EPYC).", "Together these used 4.7 vCPU-hours."]}}